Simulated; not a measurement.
{"formula": "Tl3NpTe4", "space_group": "Cmmm", "property": "relaxed structure and formation energy", "method": {"name": "r²SCAN+rVV10", "program": "dft", "known_error": "On compounds of Pa to Cm in our tests, with or without rVV10, it missed over 50 measured formation enthalpies by 0.07 to 0.08 eV per atom and 147 volumes by 2.2% on average."}, "notes": ["A learned potential took the relaxation's first steps, and DFT finished it. No distortion of lower symmetry was looked for, except any that an order of spins or orbitals brings, so the crystal may be unstable against one.", "The values with spin–orbit coupling rest on a further run, with no atom moved and the spins started along c. All the others leave it out. With Pa to Cm we haven't tested the coupling's effect on the formation energy against measurement, and it can differ much between functionals and between programs.", "The hull is built from a list of measured and predicted phases of these elements, in the same method. Most of those were relaxed by a learned potential and then loosely by DFT, which in a few left the potential's cell as it was.", "In our tests the cohesive energies of Th to Cm missed by up to 1 eV per atom.", "Without spin–orbit coupling, which lowers free atoms of Tl, Pb, Bi and Po, the cohesive energy is too high.", "The states at the Fermi level are averaged over about 0.1 eV.", "A label such as Tl1 counts that element's sites, in the structure's order.", "The formation energy is relative to hcp Tl, α-Np and trigonal Te.", "Our list of phases has no other structure of this formula, so none was compared.", "A partly filled 5f shell has several states in r²SCAN, and a calculation can end in one that is up to 0.1 eV per atom above the lowest, with another gap and another ranking of the magnetic orders. In our tests, r²SCAN's volumes for metals with moments on uranium, plutonium or americium ran from 6% too small to 15% too large.", "The moments on neptunium are the spins alone, without the orbital moment, which opposes the spin and is usually as large or larger. The real moments on neptunium, and their order, may be quite different, and in many such metals they vanish.", "Neptunium has no stable isotope, so this crystal is radioactive.", "DFT can miss strong correlation in the 5f bands of neptunium, so the real states at the Fermi level may be quite different.", "r²SCAN+rVV10 can give a metal moments that are too large, or that the real one lacks, and can choose the wrong order."], "caution": "Some of these results are doubtful; see the notes after them.", "structure": {"cell": {"a": 9.315, "b": 13.335, "c": 4.423}, "sites": [["Tl", "2a", 0, 0, 0], ["Tl", "4f", 0.25, 0.25, 0.5], ["Np", "2b", 0.5, 0, 0], ["Te", "4h", 0.2692, 0, 0.5], ["Te", "4i", 0, 0.2632, 0]], "relaxed_in": "r²SCAN+rVV10", "before_relaxation": {"source": "a calculated one from the Alexandria database", "space_group": "Cmmm", "cell": {"a": 9.719, "b": 13.352, "c": 4.482}, "sites": [["Tl", "2a", 0, 0, 0], ["Tl", "4f", 0.25, 0.25, 0.5], ["Np", "2b", 0.5, 0, 0], ["Te", "4h", 0.2842, 0, 0.5], ["Te", "4i", 0, 0.2766, 0]]}}, "values": {"formation_energy_eV_per_atom": -0.594, "energy_above_hull_meV_per_atom": 73, "cohesive_energy_eV_per_atom": 3.34, "band_gap_eV": 0.0, "states_at_fermi_level_per_eV_per_atom": 0.45, "unenhanced_sommerfeld_coefficient_mJ_per_K2_per_mol_of_atoms": 1.06, "density_g_per_cm3": 8.22, "volume_Å3_per_atom": 34.34, "magnetic_order": "antiferromagnetic", "kind_of_order_is_decided_in_this_method": true, "net_moment_μB_per_formula_unit": 0.0, "formation_energy_with_spin_orbit_eV_per_atom": -0.544, "band_gap_with_spin_orbit_eV": 0.0, "states_at_fermi_level_with_spin_orbit_per_eV_per_atom": 0.46, "dimensions_of_bonding": 3, "is_polar": false, "nearest_neighbours_Å": {"Np–Te": 3.08, "Tl–Te": 3.22}, "neighbours": {"Tl1": "6 Te (4 at 3.34 and 2 at 3.51 Å) [TlTe₆ octahedron, angles 83 to 97°]", "Tl2": "6 Te (4 at 3.22 and 2 at 3.34 Å) [TlTe₆ octahedron, angles 85 to 95°]", "Np": "6 Te (4 at 3.08 and 2 at 3.16 Å) [NpTe₆ octahedron]", "Te1": "2 Np at 3.08 Å and 4 Tl at 3.34 Å", "Te2": "1 Np at 3.16 Å and 5 Tl (4 at 3.22 and 1 at 3.51 Å)"}, "lowest_mixture_of_other_formulas": [{"formula": "Tl9NpTe6", "space_group": "I4/m", "share_of_atoms": 0.667, "formation_energy_eV_per_atom": -0.52, "structure_is_by_analogy": true}, {"formula": "NpTe3", "space_group": "Cmcm", "share_of_atoms": 0.333, "formation_energy_eV_per_atom": -0.961, "structure_is_from": "the Materials Project"}], "energy_above_that_mixture_meV_per_atom": 73}, "notes_on_the_results": {"notes": ["Through its 6 Te, Tl1 shares edges with 10 Tl and 2 Np, and corners with 6 Np. Through its 6 Te, Tl2 shares edges with 8 Tl and 4 Np, and corners with 6 Tl (Tl–Te–Tl 174°). Through its 6 Te, Np shares edges with 10 Tl and 2 Np, and corners with 6 Tl.", "In its magnetic order, a distortion strains the crystal by up to 0.5% and shifts atoms by up to 0.02 Å, which is averaged out in the structure that is given."]}, "run_times": {"relaxation_and_ground_state": ["The learned potential PET-OMat, first guess at the structure, which DFT may not use (8 atoms): 9 s on 4 vCPUs (Intel Xeon).", "r²SCAN+rVV10 single point (8 atoms, 32 k-points, spin-polarised): 98 s on 4 vCPUs (Intel Xeon).", "r²SCAN+rVV10 single point, 11 runs (spin-polarised, light settings): from 18 s (8 atoms, 216 k-points) to 5.4 min (16 atoms, 160 k-points) on 16 vCPUs, summing to 16 min.", "r²SCAN+rVV10 relaxation, 6 runs (spin-polarised): from 3.9 min to 15 min (both of those: 16 atoms, 168 k-points, 5 steps) on 16 vCPUs, summing to 44 min.", "r²SCAN+rVV10 single point with band energies (16 atoms, 168 k-points, bands at 141 k-points, spin-polarised): 6.0 min on 16 vCPUs (Intel Xeon).", "r²SCAN+rVV10 single point with density of states (16 atoms, 40 k-points, 320-point k-mesh for the density of states, spin-polarised): 4.3 min on 16 vCPUs (Intel Xeon).", "r²SCAN+rVV10+SOC single point with density of states (16 atoms, 40 k-points, 320-point k-mesh for the density of states): 33 min on 16 vCPUs (Intel Xeon).", "Together these used 28 vCPU-hours."]}}